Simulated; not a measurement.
{"formula": "C16H14Cl2Mo2N6O5", "space_group": "P-1", "property": "Bader charges", "method": {"name": "r²SCAN+rVV10, with Bader's analysis of the density", "program": "our DFT code", "known_error": "In our tests on over 100 crystals, our DFT code's and VASP's mean charges of an element differed by 0.01 e in the median, and by about 0.3 e at most, in perchlorates, where our DFT code's match a calculation with all the electrons."}, "notes": ["Sites are numbered by element in the order of the structure's list, and are given only where an element's atoms differ by 0.05 e or more.", "A Bader charge is not an oxidation state: in a salt it's usually smaller, and in an alloy it also counts how the atoms share the space.", "Our own script averages the atoms' charges, and gives any maximum of the density on a bond between two like atoms of a non-metal or metalloid to those atoms.", "The remaining notes are on the crystal's structure and ground state.", "In a crystal of molecules, the gap in r²SCAN+rVV10 was typically 35 to 45% narrower than by G₀W₀ in our tests."], "values": {"mean_charges_e": {"Mo": 2.69, "C": 0.24, "O": -0.91, "N": -0.99, "H": 0.18, "Cl": -0.61}, "charges_of_unlike_sites_e": {"C1": 0.53, "C2": 0.01, "C3": 0.53, "C4": -0.02, "C5": 0.49, "C6": -0.01, "C7": -0.01, "C8": 0.41, "O1": -1.05, "O2": -0.85, "O3": -0.9, "N1": -1.34, "N2": -0.79, "N3": -0.85, "H1": 0.12, "H2": 0.1, "H3": 0.09, "H4": 0.12, "H5": 0.17, "H6": 0.1, "H7": 0.54}, "mean_basin_volumes_Å3": {"Mo": 9.7, "C": 10.6, "O": 18.1, "N": 12.4, "H": 5.7, "Cl": 32.1}}, "structure": {"cell": {"a": 7.573, "b": 7.721, "c": 9.938, "alpha": 69.36, "beta": 83.63, "gamma": 73.86}, "sites": [["Mo", "2i", 0.1041, 0.0454, 0.1428], ["C", "2i", 0.0409, 0.6225, 0.2855], ["C", "2i", 0.0482, 0.5229, 0.6533], ["C", "2i", 0.2131, 0.1514, 0.6737], ["C", "2i", 0.226, 0.4771, 0.6013], ["C", "2i", 0.2278, 0.5901, 0.2293], ["C", "2i", 0.3099, 0.2888, 0.6109], ["C", "2i", 0.3636, 0.4236, 0.23], ["C", "2i", 0.4865, 0.5112, 0.8388], ["O", "1a", 0, 0, 0], ["O", "2i", 0.0702, 0.7708, 0.8367], ["O", "2i", 0.2791, 0.1401, 0.0483], ["N", "2i", 0.0415, 0.1944, 0.7245], ["N", "2i", 0.2924, 0.745, 0.1645], ["N", "2i", 0.4649, 0.6809, 0.1238], ["H", "2i", 0.0214, 0.3313, 0.3537], ["H", "2i", 0.2721, 0.0024, 0.6839], ["H", "2i", 0.2969, 0.5889, 0.5522], ["H", "2i", 0.3533, 0.2776, 0.2735], ["H", "2i", 0.3499, 0.586, 0.8623], ["H", "2i", 0.4489, 0.2463, 0.5723], ["H", "2i", 0.4569, 0.2274, 0.9341], ["Cl", "2i", 0.2201, 0.969, 0.3796]], "relaxed_in": "r²SCAN+rVV10", "starting_structure": "a measured one from the Crystallography Open Database"}, "ground_state": {"method": "r²SCAN+rVV10", "program": "our DFT code", "energy_above_hull_meV_per_atom": 232, "magnetic_order": "none"}, "notes_on_the_results": {"notes": ["The basins leave out 5% of the cell, where the density is under 0.001 electrons per bohr³."]}, "run_times": {"this_property": ["Our DFT code, r²SCAN+rVV10 single point with Bader charges (45 atoms, 90 k-points): 45 s on 16 vCPUs (Intel Xeon)."]}}